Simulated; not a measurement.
{"formula": "Sr2Au3Sn4Ge", "space_group": "P-4m2", "property": "optical response and colour of a metal", "method": {"name": "r²SCAN", "program": "dft", "known_error": "In our tests on 21 metals, its reflectance near 633 nm missed the measured one by 4 percentage points in the median, but by 19 to 28 in copper, TiN and AuAl₂, and in an earlier test by 38 in VN."}, "notes": ["The spectrum is that of independent particles, without local fields or spin–orbit coupling. The free electrons' damping isn't calculated, but taken as 0.1 eV. The transitions between bands are smeared by 0.1 eV, and their lifetimes, which would smooth peaks and dips, are left out.", "A reflectance is a flat surface's at normal incidence, and the colour is that of its mirror reflection in daylight. They and ε are means over polarisations. The film is free-standing and has that mean ε, and the sunlight is AM1.5G. The sphere is far smaller than the wavelength, and a value for a range is a mean over photon energy.", "r²SCAN puts the filled d bands of Au too high, so any transitions from them begin too low, in a true metal by some tenths of an eV.", "The lowest plasmon is taken as the first energy at which ε₁ rises through zero with an ε₂ under 2, or under 5 if that zero is sharp. The strongest peak of energy loss can lie far higher. Over 8 eV ε₁ often grazes zero, so the plasmon can be many eV wide, and another zero could have counted. Its energy hasn't been tested against measurement.", "The remaining notes are on the crystal's structure and ground state.", "r²SCAN puts grey tin, the reference for Sn, about 0.1 eV per atom too far below white tin, the metal (against the real difference in Mehl et al., arXiv:2010.07168). So a metal's formation energy can be about 0.1 eV too high for each Sn atom, as our fit to measured intermetallics also finds, with a wide scatter. That changes its energy above the hull only where elemental Sn is a competing phase."], "values": {"unscreened_plasma_energy_of_free_electrons_eV": 3.36, "least_unscreened_plasma_energy_over_polarisations_eV": 2.1, "polarisation_of_plasmon_and_onset": "across c", "lowest_plasmon_eV": 11.92, "interband_onset_eV": null, "reflectance_percent": {"450 nm": 53, "550 nm": 54, "633 nm": 55, "650 nm": 55}, "permittivity_at_633_nm": {"ε1": -0.17, "ε2": 17}, "interband_ε2": {"0.5 eV": 109, "0.75 eV": 57, "1 eV": 31, "1.25 eV": 20, "1.5 eV": 15, "2 eV": 17, "3 eV": 14, "5 eV": 5.5}, "plasmonic_quality_−ε1/ε2_at_633_nm": 0.01, "colour_CIELAB": {"L*": 78, "a*": 0, "b*": 1, "C*": 1}, "sunlight_absorbed_by_an_opaque_piece_percent": 39, "daylight_through_a_10_nm_film_percent": 25, "width_of_hyperbolic_range_eV": 0.0, "absorption_of_a_small_sphere_in_water_um2_per_um3": {"400 to 700 nm": 16, "700 to 1350 nm": 5.8}, "mean_interband_ε2_from_800_to_2500_nm": 41}, "structure": {"cell": {"a": 4.727, "c": 11.361}, "sites": [["Sr", "2g", 0, 0.5, 0.2436], ["Au", "1a", 0, 0, 0], ["Au", "2g", 0, 0.5, 0.6359], ["Sn", "1c", 0.5, 0.5, 0.5], ["Sn", "1d", 0, 0, 0.5], ["Sn", "2g", 0, 0.5, 0.8707], ["Ge", "1b", 0.5, 0.5, 0]], "relaxed_in": "r²SCAN", "starting_structure": "a calculated one from the Alexandria database"}, "ground_state": {"method": "r²SCAN", "program": "dft", "energy_above_hull_meV_per_atom": 32, "magnetic_order": "none"}, "notes_on_the_results": {"notes": ["The free electrons' plasma energy is 3.36 eV (3.8 across c and 2.1 along c). The plasmon is given for light polarised across c, where the crystal conducts best. With the transitions between bands, the lowest plasmon lies at 11.92 eV, where that polarisation's ε₁ rises through zero and ε₂, with the free electrons' part, is 0.68.", "For light polarised across c, the ε₂ of the transitions between bands is already over 1 at 0.3 eV, the lowest energy that is looked at, so no onset is given. A clear window, in which it stays under 1 just above the plasmon, is looked for only where the plasmon lies under 5 eV.", "At 633 nm, by axis, ε is −5.1 + 15i across c and 9.7 + 22i along c. Depending on the polarisation, it reflects 57% across c and 50% along c, a contrast of 7 points.", "The absorption of a small sphere of it in water has no strong, clear peak between 0.5 and 5 eV, but rises to 100 μm² per μm³ by 5 eV. The sphere's plasmon needs ε₁ near −3.5 and a small ε₂.", "From 1.29 eV to 2.69 eV, ε₁ is negative for one polarisation and positive for another. But to count as hyperbolic it has to be larger in size than ε₂ in both, and no such range is 0.05 eV wide. Within that stretch it comes nearest at 1.53 eV, where ε is −12 + 17i across c and 8.4 + 12i along c."]}, "run_times": {"this_property": ["r²SCAN single point with independent-particle optics (10 atoms, 256 k-points, 128-point k-mesh for the optics, 155 bands, k·p interpolation between the k-points): 2.4 min on 4 vCPUs (AMD EPYC)."]}}